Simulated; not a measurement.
{"formula": "AgCrSe2", "space_group": "P6_3/mmc", "property": "Bader charges", "method": {"name": "r²SCAN, with Bader's analysis of the density", "program": "our DFT code", "known_error": "In our tests on over 100 crystals, our DFT code's and VASP's mean charges of an element differed by 0.01 e in the median, and by about 0.3 e at most, in perchlorates, where our DFT code's match a calculation with all the electrons."}, "notes": ["A Bader charge is not an oxidation state: in a salt it's usually smaller, and in an alloy it also counts how the atoms share the space.", "Our own script averages the atoms' charges, and gives any maximum of the density on a bond between two like atoms of a non-metal or metalloid to those atoms.", "The remaining notes are on the crystal's structure and ground state.", "The crystal lies 11 meV per atom above another structure of this formula, a measured one (COD 9012117) in space group R3m.", "r²SCAN can choose the wrong magnetic order, or give one to a crystal that really has none."], "caution": "The crystal's structure or ground state is in some doubt; see the notes after the results.", "structure": {"cell": {"a": 3.714, "c": 15.273}, "sites": [["Ag", "2c", "1/3", "2/3", 0.25], ["Cr", "2a", 0, 0, 0], ["Se", "4f", "1/3", "2/3", 0.0879]], "relaxed_in": "r²SCAN", "starting_structure": "a calculated one from the Alexandria database"}, "values": {"mean_charges_e": {"Ag": 0.27, "Cr": 1.28, "Se": -0.78}, "mean_basin_volumes_Å3": {"Ag": 27.4, "Cr": 10.6, "Se": 26.6}}, "ground_state": {"method": "r²SCAN", "program": "our DFT code", "energy_above_hull_meV_per_atom": 11, "magnetic_order": "antiferromagnetic"}, "notes_on_the_results": {"notes": ["The remaining notes are on the crystal's structure and ground state.", "Without a U, the gap in r²SCAN of a compound with moments on an open d shell can be several times too narrow."]}, "run_times": {"this_property": ["Our DFT code, r²SCAN single point with Bader charges (8 atoms, 300 k-points, spin-polarised): 63 s on 4 vCPUs (Intel Xeon)."]}}